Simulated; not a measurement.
{"formula": "LaAg6Zn6", "space_group": "Immm", "property": "orbital make-up of the electronic states", "method": {"name": "r²SCAN, with Löwdin's projections of the states", "program": "our DFT code", "known_error": "In our tests on 61 crystals, our DFT code and VASP agreed within 0.05 eV on a centre and 1 point on a share nine times in ten, but another choice of orbitals often changes a share by 10 to 60% of itself, and typically moves a centre by 0.1 eV, or by 0.3 for an early metal's d and 0.7 for a metal's p."}, "notes": ["Our DFT code projects the states on free atoms' orbitals, made orthogonal by Löwdin's method, and our own script averages over energy, so counts and shares are approximate.", "A shell's centre is the mean energy of the middle 80% of its filled states, over all its element's atoms, and its marks are the means around their 10% and 90% points. Its count includes its share of the bonds, so a formally empty shell has one too.", "In our tests against measurement (in arXiv:1505.05245 and arXiv:2007.11150), r²SCAN put the d states of Zn and Cd 1.6 to 3.2 eV too high.", "Energies are from the Fermi level, and states are counted down to −12 eV, or −17 for La 5d and Zn 3d. A shell may have gaps between its marks, so its centre is a mean and needn't be a level. Weight in a distant band can pull a mark far out, and the centre too.", "Densities of states are of both spins, and are converged to about 5%, except beside narrow peaks and in dips. Those at the Fermi level are averaged over about 0.1 eV, so beside a steep edge they take in its tail.", "The d shell of La is wide enough to take in part of the neighbours' states, so its weight in the filled states and at the Fermi level can be too high.", "The f shell of La is empty in the free atom, so its count is mixed in from other states, and its weight in the filled states and at the Fermi level depends much on the projection."], "caution": "Some of these results are doubtful; see the notes after them.", "structure": {"cell": {"a": 5.117, "b": 9.364, "c": 9.311}, "sites": [["La", "2a", 0, 0, 0], ["Ag", "4g", 0, 0.3489, 0], ["Ag", "4i", 0, 0, 0.3523], ["Ag", "4j", 0.5, 0, 0.2098], ["Zn", "4h", 0, 0.2704, 0.5], ["Zn", "8k", 0.25, 0.25, 0.25]], "relaxed_in": "r²SCAN", "starting_structure": "a calculated one from the Alexandria database"}, "values": {"filled_shells": {"La 5d": {"electrons_per_atom": 2.8, "centre_eV": -2.21, "lower_mark_eV": -6.5, "upper_mark_eV": -0.2}, "La 4f": {"electrons_per_atom": 0.2, "centre_eV": -2.2, "lower_mark_eV": -6.1, "upper_mark_eV": -0.2}, "Ag 4d": {"electrons_per_atom": 9.8, "centre_eV": -5.09, "lower_mark_eV": -6.3, "upper_mark_eV": -4.1}, "Zn 3d": {"electrons_per_atom": 10.0, "centre_eV": -7.63, "lower_mark_eV": -8.1, "upper_mark_eV": -7.0}}, "states_at_the_fermi_level_per_eV_per_atom": 0.36, "mean_states_per_eV_per_atom_in_ranges_from_the_fermi_level": {"−1.5 to 0 eV": 0.34, "−0.3 to 0 eV": 0.38, "0 to 0.3 eV": 0.35, "0 to 1.5 eV": 0.3}, "shares_at_the_fermi_level_percent": {"La 5d": 26, "Ag 4d": 6, "La 4f": 2, "Zn 3d": 1, "the rest": 65}, "states_at_the_fermi_level_per_eV_per_atom_of_its_element": {"La 5d": 1.23, "La 4f": 0.092, "Ag 4d": 0.046, "Zn 3d": 0.008}}, "ground_state": {"method": "r²SCAN", "program": "our DFT code", "energy_above_hull_meV_per_atom": 9, "magnetic_order": "none"}, "notes_on_the_results": {"notes": ["Within 1.5 eV of the Fermi level the density of states, per eV and atom and averaged over about 0.1 eV, is highest (0.41) at −0.05 eV. Within 1.5 eV of the Fermi level it is lowest (0.19) at +1.15 eV.", "The rest of the states lies in shells that aren't named, such as most elements' outer s, or in no orbital, as between the atoms. At the Fermi level it is so large that the named shells are a poor description. Most metals' empty p shells aren't projected on, so their neighbours' counts and shares take in part of that weight."]}, "run_times": {"this_property": ["Our DFT code, r²SCAN single point with density of states (13 atoms, 8×8×8 k-mesh, 15×15×15 k-mesh for the density of states): 78 s on 16 vCPUs (AMD EPYC)."]}}